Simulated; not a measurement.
{"formula": "V4SiC2", "space_group": "Cmcm", "property": "vacancy", "of": {"defect": "C vacancy", "charge": 0}, "method": {"name": "r²SCAN supercell, relaxed in a fixed cell", "program": "dft", "known_error": "In 25 pure metals the vacancy's energy was 0.3 eV from the measured one on average and up to 1.1 eV off; no alloy or metallic compound was checked, and of magnetic compounds only two oxides, whose O vacancies were 0.3 and 0.9 eV too high."}, "notes": ["It is in a supercell of 98 atoms that repeats every 9.7 Å.", "In the compound the chemical potential of C is at most its element's, and wherever it is lower, the vacancy costs less by as much."], "structure": {"cell": {"a": 3.036, "b": 9.735, "c": 10.282}, "sites": [["V", "4a", 0, 0, 0], ["V", "4c", 0, 0.4183, 0.25], ["V", "8f", 0, 0.2633, 0.6079], ["Si", "4c", 0, 0.108, 0.25], ["C", "8f", 0, 0.3642, 0.0609]], "relaxed_in": "r²SCAN", "starting_structure": "a calculated one from the Alexandria database"}, "values": {"formation_energy_with_its_atom_put_in_its_element_eV": 1.78, "the_same_with_no_atom_moved_eV": 2.17, "element_as": "graphite (space group P6_3/mmc)", "change_of_net_moment_muB": 0.0}, "ground_state": {"method": "r²SCAN", "program": "dft", "energy_above_hull_meV_per_atom": 54, "magnetic_order": "none"}, "notes_on_the_results": {"notes": ["Relaxing moves the nearest atoms: 6 V by between 0.25 Å inwards and 0.09 Å outwards. The only distance that shortens by 0.4 Å or more, to under 3.6 Å, is V–V, from 3.98 to 3.53 Å.", "A learned potential (PET-OMat) gave DFT its first guess, and found no other low minimum by pushing the atoms around this vacancy."]}, "run_times": {"this_property": ["The learned potential PET-OMat, relaxations of a supercell with a vacancy (97 atoms, 1 defect position): 49 s on 16 vCPUs (AMD EPYC).", "r²SCAN relaxation in a fixed cell, 2 runs (3×3×3 k-mesh): 1.7 min (98 atoms, 4 steps) and 2.0 min (97 atoms, 5 steps) on 16 vCPUs (AMD EPYC).", "r²SCAN single point, 6 runs: from 14 s (14 atoms, 189 k-points) to 4.2 min (97 atoms, 144 k-points) on 16 vCPUs (AMD EPYC), summing to 14 min.", "Together these used 4.8 vCPU-hours.", "Its runs, timed or not, include those on the perfect crystal, but not any shared ones behind its element's energy."]}}